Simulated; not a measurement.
{"formula": "Mg3(PO4)2", "space_group": "P2_1/c", "property": "a structure, formation energy and energy above competing phases from up to four learned potentials", "method": {"name": "a look by learned potentials, starting from the crystal as relaxed in r²SCAN", "program": "UPET 0.3.1; MACE 0.3.16; ASE 3.30", "run_in": "the learned potential PET-MAD", "as_run": ["Learned potentials relaxed the crystal again, with its symmetry kept, so the structure and all values here come from their relaxations and not from DFT's. They give no moments and no gap. This is PET-MAD's structure."], "in_general": "Up to four learned potentials, and not DFT, relax the crystal, its elements and its likeliest competing phases: PET-MAD 1.6 and PET-OMATPES, which learned r²SCAN, and PET-OMat and MACE-MPA-0, which learned PBE. The first that suits it gives the values. None has dispersion or tells magnetic orders apart. For nine in ten dense, nonmagnetic crystals, volume was within 1% of r²SCAN's, and energy above competing phases within 25 meV per atom. ASE relaxes each structure, and our own scripts compare their energies. A gas is taken as a solid, with a fixed correction to r²SCAN's gas in the potentials that learned that functional."}, "notes": ["potential | learned from | space group | volume (Å³ per atom) | formation energy (eV per atom) | height above the lowest mixture (meV per atom) | height above the formula's lowest other listed structure (meV per atom)", "Fixed settings of the potentials' relaxations of a crystal and its competing phases, unless a run says otherwise: BFGS moves the atoms and the cell together, in steps of up to 0.15 Å, until the forces are under 0.003 eV/Å or ten energies in a row lie within 0.04 meV per atom. It stops after 300 steps, or fewer in a cell of over 20 atoms, and has then settled only if its energy moved by under 2 meV per atom in the last fifth of those steps."], "values": {"volume_in_a_learned_potential_at_its_own_relaxed_structure_in_Å³_per_atom": 12.16, "formation_energy_in_a_learned_potential_at_its_own_relaxed_structures_in_eV_per_atom": -2.86, "energy_above_competing_phases_in_a_learned_potential_at_its_own_relaxed_structures_in_meV_per_atom": -54}, "structure": {"cell": {"a": 5.085, "b": 8.208, "c": 8.847, "beta": 120.93}, "sites": [["Mg", "2a", 0, 0, 0], ["Mg", "4e", 0.0119, 0.1435, 0.6077], ["P", "4e", 0.3364, 0.6952, 0.3011], ["O", "4e", 0.1825, 0.6354, 0.7395], ["O", "4e", 0.1922, 0.5753, 0.145], ["O", "4e", 0.26, 0.6449, 0.4417], ["O", "4e", 0.3172, 0.1988, 0.1233]], "relaxed_in": "r²SCAN", "starting_structure": "a measured one from the Crystallography Open Database"}, "notes_on_the_results": {"notes": ["Learned potentials relaxed the crystal again, with its symmetry kept, so the structure and all values here come from their relaxations and not from DFT's. They give no moments and no gap. This is PET-MAD's structure.", "Relaxed Mg₃(PO₄)₂: space group P2_1/c, 26 atoms in the primitive cell, 12.16 Å³ per atom, 2.76 g/cm³", "{\"group\": \"P2_1/c\", \"cell\": {\"a\": 5.079, \"b\": 8.204, \"c\": 8.842, \"beta\": 120.93}, \"sites\": [[\"Mg\", \"2a\", 0, 0, 0], [\"Mg\", \"4e\", 0.0096, 0.1429, 0.6074], [\"P\", \"4e\", 0.3384, 0.6951, 0.3014], [\"O\", \"4e\", 0.1854, 0.6351, 0.7405], [\"O\", \"4e\", 0.1934, 0.5754, 0.145], [\"O\", \"4e\", 0.2618, 0.6442, 0.4419], [\"O\", \"4e\", 0.3148, 0.1984, 0.1232]]}", "Neighbours: Mg1 has 6 O (2 at 2.03, 2 at 2.14 and 2 at 2.15 Å) [MgO₆ octahedron, angles 81 to 99°]. Mg2 has 5 O at 1.97 to 2.13 Å. P has 4 O (1 at 1.53, 2 at 1.54 and 1 at 1.55 Å). O1, O2, O3 and O4 have 1 P at 1.53 to 1.55 Å and 2 Mg at 1.97 to 2.15 Å. The shortest Mg–Mg distance is 2.99 Å.", "PET-MAD | r²SCAN | P2_1/c | 12.16 | −2.860 | −54 | −1", "PET-OMATPES | r²SCAN | P2_1/c | 12.11 | −2.853 | −46 | 1", "PET-OMat | PBE | P2_1/c | 12.68 | −2.633 | −66 | −9", "MACE-MPA-0 | PBE | P2_1/c | 12.69 | −2.586 | −68 | −12", "Each potential's energies are on its own scale. It relaxed the elements too, and the listed phases that were likeliest to compete: 4 compounds of other formulas and 2 other structures of this formula. In PET-MAD the energy above these competing phases is −54 meV per atom, which is the height above the mixture. The crystal lies within 5 meV per atom of the lowest other listed structure in that potential, which counts as a tie.", "In each potential, the lowest mixture is 85% Mg₂P₂O₇ (from the Materials Project, space group P2_1/c) and 15% MgO (from the Materials Project, space group Fm-3m), by atoms. In each potential, the formula's lowest other listed structure is Mg₃(PO₄)₂ (from the Materials Project, space group P2_1/c).", "Relaxing the crystal took 15 steps in PET-MAD, 16 steps in PET-OMATPES (from PET-MAD's result), 28 steps in PET-OMat and 29 steps in MACE-MPA-0."]}, "run_times": {"this_calculation": ["The learned potentials MACE-MPA-0, PET-MAD, PET-OMat and PET-OMATPES, relaxation in each, 12 runs: from 22 s (4 atoms) to 1.8 min (52 atoms) on 4 vCPUs (AMD EPYC), summing to 11 min."]}}